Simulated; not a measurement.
{"formula": "Re2P", "space_group": "Pnma", "property": "relaxed structure and ground state", "method": {"name": "rVV10", "program": "VASP 6.6.1", "in_general": "The crystal is relaxed with density functional theory in VASP, a plane-wave PAW code, using rVV10, a nonlocal van der Waals functional, with spin. DFT starts from a learned potential's guess (PET-MAD or PET-OMat) where that lies near the starting structure, and from the starting structure too where the guess goes far. A few collinear magnetic orders are tried wherever a moment survives, and the relaxation keeps the starting symmetry unless such an order lowers it. All this is at 0 K, for perfectly ordered crystals, without zero-point energy, spin–orbit coupling or a Hubbard U. VASP gives the energies, forces and stresses, and our own optimiser moves the atoms and the cell, with the stress corrected for the finite cutoff."}, "structure": {"cell": {"a": 5.61, "b": 2.983, "c": 10.213}, "sites": [["Re", "4c", 0.1478, 0.25, 0.2131], ["Re", "4c", 0.1741, 0.25, 0.935], ["P", "4c", 0.0975, 0.25, 0.6022]], "relaxed_in": "rVV10", "starting_structure": "a measured one from the Crystallography Open Database", "before_relaxation": {"space_group": "Pnma", "cell": {"a": 5.54, "b": 2.939, "c": 10.04}, "sites": [["Re", "4c", 0.148, 0.25, 0.215], ["Re", "4c", 0.1705, 0.25, 0.9345], ["P", "4c", 0.105, 0.25, 0.61]]}}, "values": {"volume_Å3_per_atom": 14.24, "density_g_per_cm3": 15.68, "formation_energy_eV_per_atom": -0.195, "band_gap_eV": 0.0, "magnetic_order": "none"}, "measured": ["Measured at an unlisted temperature: a = 5.540 Å, b = 2.939 Å and c = 10.040 Å (Wyckoff, Crystal Structures, volume 1, 1963; COD 9009204). The relaxed volume is 4.5% larger. In the measured cell, the relaxed fractional coordinates put every atom within 0.09 Å of its measured place."], "notes_on_the_results": {"notes": ["Relaxed Re₂P: space group Pnma, 12 atoms in the primitive cell, 14.24 Å³ per atom, 15.68 g/cm³", "Neighbours: Re1 has 4 P (2 at 2.36 and 2 at 2.77 Å, the nearest two 79° apart) and 9 Re at 2.79 to 2.98 Å. Re2 has 3 P (1 at 2.41 and 2 at 2.60 Å) and 9 Re at 2.79 to 2.98 Å [1 more P at 3.26 Å]. P has 7 Re at 2.36 to 2.77 Å and 2 P at 2.79 Å.", "Formation energy: −0.195 eV per atom, from hcp Re (space group P6_3/mmc) and black P (space group Cmce; measured enthalpies usually start from red P or else from white P, which lies higher).", "Magnetism: no moments. No lower state came from starting with parallel spins.", "Band gap (rVV10): none, so it is a metal. The density of states at the Fermi level, averaged over about 0.1 eV, is 0.47 per eV per atom."]}, "run_times": {"this_calculation": ["VASP, rVV10 single point, 4 runs (12 atoms): from 66 s (24 k-points, spin-polarised, light settings) to 2.3 min (162 k-points, spin-polarised, light settings) on 16 vCPUs, summing to 6.8 min.", "The learned potential PET-OMat, finite-difference Hessian to precondition DFT's relaxation, 2 runs (12 atoms): 9 to 13 s each on 4 vCPUs (AMD EPYC).", "VASP, rVV10 relaxation, 2 runs (12 atoms): 5.7 min (112 k-points, 5 steps) and 9.7 min (270 k-points, 4 steps) on 16 vCPUs (AMD EPYC).", "VASP, rVV10 single point with band energies (12 atoms, 270 k-points, bands at 144 k-points): 3.5 min on 16 vCPUs (Intel Xeon).", "Together these used 6.9 vCPU-hours."]}}